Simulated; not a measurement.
{"formula": "FePd7", "space_group": "Fm-3m", "property": "surface energy and work function", "of": {"face": "(1 1 1)", "terminations": ["4 Pd, with FePd3 at 2.24 Å beneath it as cut", "FePd3, with 4 Pd at 2.24 Å beneath it as cut"]}, "method": {"name": "r²SCAN on a slab", "program": "dft", "known_error": "In our r²SCAN tests on four faces of Fe and Ni, work functions were 0.25 to 1.0 eV too low, and Fe's mean surface energy matched measurement; other magnets' are untested."}, "notes": ["The slab was started in the crystal's magnetic order, and no other was tried at the face.", "The surface stress is rough: in our test on one face of a metal, it went from 0.8 to 1.9 N/m with the mesh and the thickness.", "The moments are sizes, for each element's outermost atoms, however deep those lie. Each is within a sphere whose radius is about 0.4 of its atom's shortest bond, so a change in that bond at the face changes the value by that alone.", "The cut breaks 34.4 Pd–Pd (2.75 Å) and 11.5 Fe–Pd (2.75 Å) bonds per nm², for the two new faces together.", "The slab's two sides differ, so its energy and stress are their means, and any pair of numbers is in the order of the terminations.", "The slab is bare and stoichiometric. A learned potential (PET-OMat) chose its cut and starting positions, from which r²SCAN relaxed it, with its middle held. A reconstruction may have been missed, and no other thickness was tried.", "The remaining notes are on the crystal's structure and ground state.", "r²SCAN puts the magnetic metals Cr, Fe and Co too low in energy beside many of their compounds, so one that has been made can seem unstable, most of all where that element is among its competing phases.", "r²SCAN can give a metal moments that are too large, or that the real one lacks, and can choose the wrong order."], "caution": "The crystal's structure or ground state is in some doubt; see the notes after the results.", "structure": {"cell": {"a": 7.773}, "sites": [["Fe", "4a", 0, 0, 0], ["Pd", "4b", 0.5, 0.5, 0.5], ["Pd", "24d", 0, 0.25, 0.25]], "relaxed_in": "r²SCAN", "starting_structure": "a calculated one from the Open Quantum Materials Database", "slab": {"atoms": 24, "thickness_A": 13.5, "surface_cell": {"a": 5.5, "b": 5.5, "gamma": 120.0}}}, "values": {"mean_surface_energy_J_per_m2": 1.55, "work_function_eV": [5.06, 5.04], "mean_tensile_surface_stress_averaged_over_directions_N_per_m": 2.2, "outer_atoms_move_out_from_slab_middle_A": [{"Pd": -0.03}, {"Fe": -0.18, "Pd": 0.03}], "moment_within_spheres_of_topmost_atoms_μB": [{"Pd": 0.33, "Fe": 3.63}, {"Pd": 0.3, "Fe": 3.61}], "their_moment_within_spheres_in_the_crystal_μB": [{"Pd": 0.37, "Fe": 3.62}, {"Pd": 0.38, "Fe": 3.62}]}, "ground_state": {"method": "r²SCAN", "program": "dft", "energy_above_hull_meV_per_atom": 38, "magnetic_order": "ferromagnetic"}, "notes_on_the_results": {"notes": ["The remaining notes are on the crystal's structure and ground state.", "Another structure of this formula, one from Alexandria in space group I4/mmm, lies 35 meV per atom below the crystal."]}, "run_times": {"this_property": ["The learned potential PET-OMat, first guess at the structure, which DFT may not use (8 atoms): 11 s on 4 vCPUs (AMD EPYC).", "The learned potential PET-OMat, screening and relaxations of candidate slabs, 3 runs (at most 96 atoms): from 28 s (1 face) to 72 s (7 faces) on 16 vCPUs, summing to 2.2 min.", "r²SCAN relaxation in a fixed cell, 4 runs (spin-polarised, cell with vacuum, 4 steps): from 39 s (24 atoms, 49 k-points) to 2.6 min (32 atoms, 35 k-points) on 16 vCPUs (Intel Xeon), summing to 6.9 min.", "r²SCAN single point, 4 runs (spin-polarised, cell with vacuum): from 77 s (24 atoms, 100 k-points) to 3.6 min (32 atoms, 70 k-points) on 16 vCPUs (Intel Xeon), summing to 11 min.", "r²SCAN single point, 3 runs (8 atoms, spin-polarised): from 2.3 min (1,500 k-points) to 4.9 min (1,680 k-points) on 4 vCPUs (Intel Xeon), summing to 10 min.", "Together these used 5.9 vCPU-hours.", "These runs were for 4 cuts of its faces together."]}}